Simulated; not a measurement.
{"formula": "BaPdSi", "space_group": "P2_13", "property": "pair of antisites", "of": {"defect": "Pd and Si on each other's sites", "charge": 0}, "method": {"name": "r²SCAN supercell, relaxed in a fixed cell", "program": "dft", "known_error": "It wasn't checked against measurement; in our tests larger cells changed it by up to 0.52 eV, and may change it by more where the two atoms aren't neighbours or leave their sites."}, "notes": ["Two nearby atoms of unlike elements, from among Ba, Pd and Si, were exchanged in a supercell of 48 atoms that repeats every 11.6 Å, and all atoms were relaxed in the fixed cell."], "caution": "The crystal's structure or ground state is in some doubt; see the notes after the results.", "values": {"energy_to_exchange_two_nearby_atoms_eV": 1.53}, "structure": {"cell": {"a": 6.702}, "sites": [["Ba", "4a", 0.1132, 0.1132, 0.1132], ["Pd", "4a", 0.845, 0.845, 0.845], ["Si", "4a", 0.4047, 0.4047, 0.4047]], "relaxed_in": "r²SCAN", "starting_structure": "a calculated one from the Materials Project"}, "ground_state": {"method": "r²SCAN", "program": "dft", "energy_above_hull_meV_per_atom": 0, "magnetic_order": "none"}, "notes_on_the_results": {"notes": ["The cheapest pair that stays exchanged is Pd–Si (2.40 Å), whose exchange takes 1.53 eV.", "The mean distance to the atoms that were nearest to each site goes from 2.40 to 2.36 Å with Si on Pd's site (1 Pd and 2 Si) and from 2.40 to 2.58 Å with Pd on Si's site (1 Si and 2 Pd, which end at 2.31 to 2.73 Å).", "A learned potential (PET-OMat) gave DFT its first guesses, and found no other low minimum by pushing the atoms around this pair, leaving aside any in which it goes back. Also relaxed: Ba–Pd (3.96 Å), 4.33 eV higher. Ba–Pd (3.11 Å) and Ba–Pd (3.45 Å) don't count, since on relaxing one of the two atoms goes back to its own site. Further pairs were relaxed only with that potential, which puts Ba–Si (3.52 Å), Ba–Si (3.38 Å) and Ba–Si (3.74 Å) higher, though it can misrank them.", "The remaining notes are on the crystal's structure and ground state.", "Learned potentials relaxed some other structures of this formula and put them higher, and DFT didn't calculate them, so one may still be lower."]}, "run_times": {"this_property": ["The learned potential PET-OMat, relaxations of a supercell with an antisite pair, 2 runs (48 atoms): 35 s (6 defect positions) and 55 s (1 defect position) on 16 vCPUs (AMD EPYC).", "r²SCAN relaxation in a fixed cell, 6 runs (48 atoms, 3×3×3 k-mesh): from 94 s (4 steps) to 5.2 min (18 steps) on 16 vCPUs (Intel Xeon), summing to 16 min.", "r²SCAN single point, 10 runs (48 atoms): from 32 s (3×3×3 k-mesh, spin-polarised) to 5.9 min (5×5×5 k-mesh) on 16 vCPUs, summing to 23 min.", "r²SCAN single point, 2 runs (12 atoms): 19 s (108 k-points) and 50 s (500 k-points) on 4 vCPUs (Intel Xeon).", "Together these used 11 vCPU-hours.", "Its runs, timed or not, include those on the perfect crystal."]}}